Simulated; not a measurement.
{"formula": "TaNb2Sn", "space_group": "P4_2/mmc", "property": "electric field gradients and quadrupole couplings", "method": {"name": "r²SCAN", "program": "dft", "known_error": "In our tests on 74 crystals, 83 quadrupole couplings of various elements lay typically 10% from the measured ones, and within 25% four times in five, though small ones can be far off."}, "notes": ["The gradients are for atoms at rest. Vzz is the tensor's principal value of largest size. A coupling is the size of eQVzz/h, for the isotope's tabulated quadrupole moment Q (Stone, IAEA, INDC(NDS)-0833, 2021).", "Spin–orbit coupling is left out, which can move the gradients at and beside Ta and Sn. In our tests it moved some heavy elements' by next to nothing, and Bi's in Bi₂Se₃ by over half."], "caution": "Some of these results are doubtful; see the notes after them.", "structure": {"cell": {"a": 5.257, "c": 5.386}, "sites": [["Ta", "2e", 0, 0, 0.25], ["Nb", "4k", 0.2416, 0.5, 0.5], ["Sn", "2c", 0, 0.5, 0]], "relaxed_in": "r²SCAN", "starting_structure": "a calculated one from the Open Quantum Materials Database"}, "values": {"sites": {"Ta": {"Vzz_1e21_V_per_m2": -5.79, "asymmetry": 0.0, "isotope": "181Ta", "quadrupole_coupling_size_MHz": 444, "highest_NQR_line_MHz": 95.2}, "Nb": {"Vzz_1e21_V_per_m2": 7.34, "asymmetry": 0.48, "Vzz_axis": "at right angles to c (towards a neighbouring Nb)", "isotope": "93Nb", "quadrupole_coupling_size_MHz": 56.8, "highest_NQR_line_MHz": 9.29}, "Sn": {"Vzz_1e21_V_per_m2": 2.31, "asymmetry": 0.1}}}, "ground_state": {"method": "r²SCAN", "program": "dft", "energy_above_hull_meV_per_atom": 0, "magnetic_order": "none"}, "notes_on_the_results": {"notes": ["By Löwdin's projections, Nb's d orbitals hold 4.40 electrons, and dxy + dx²−y² − (dxz + dyz)/2 − dz² is −0.08, with z along the axis of Vzz. These counts move charge from anions to cations, so they compare only between sites with like neighbours, and to about 0.03 electron. A positive imbalance makes Vzz more positive, but uneven p orbitals, which aren't counted, often outweigh it.", "At Ta and Sn, a coarser mesh of k-points may change the gradient by up to a quarter, or by 0.04 × 10²¹ V/m² where it is small."]}, "run_times": {"this_property": ["r²SCAN single point with electric field gradients (8 atoms, 2,560 k-points): 20 s on 16 vCPUs (AMD EPYC).", "r²SCAN single point with electric field gradients (8 atoms, 1,152 k-points): 22 s on 4 vCPUs (AMD EPYC).", "r²SCAN single point (8 atoms, 588 k-points): 16 s on 4 vCPUs (AMD EPYC).", "Together these used 7.9 vCPU-minutes."]}}